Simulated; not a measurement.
{"formula": "Pr2BiO2", "space_group": "I4/mmm", "property": "surface energy and work function", "of": {"face": "(0 0 1)", "terminations": ["Pr, with 2 O at 1.20 Å beneath it as cut", "Bi, with Pr at 2.32 Å beneath it as cut"]}, "method": {"name": "r²SCAN on a slab", "program": "our DFT code", "known_error": "In our r²SCAN tests, work functions were 0.2 eV too low on average and up to 0.7 (37 faces of 16 crystals), and five elements' mean surface energies within 21% of measurement; compounds' are untested."}, "notes": ["The surface stress is rough: in our test on one face of a metal, it went from 0.8 to 1.9 N/m with the mesh and the thickness.", "The cut breaks 24.4 Pr–Bi (3.68 Å) bonds per nm², for the two new faces together.", "The slab's two sides differ, so its energy and stress are their means, and any pair of numbers is in the order of the terminations.", "The slab is bare and stoichiometric. A learned potential (PET-OMat) chose its cut and starting positions, from which r²SCAN relaxed it, with its middle held. A reconstruction may have been missed, and no other thickness was tried.", "The values leave out spin–orbit coupling.", "The remaining notes are on the crystal's structure and ground state.", "Pr is calculated as trivalent, with its 4f electrons held in the core, so their moment and levels are left out. Its PAW file is pslibrary's, regenerated with an added f projector that was set by agreement with VASP.", "The ground state's values with spin–orbit coupling are our DFT code's without it, plus the changes that VASP finds in r²SCAN, since our DFT code can't add it with our PAW files that hold 4f electrons in the core."], "caution": "Some of these results are doubtful; see the notes after them.", "values": {"mean_surface_energy_J_per_m2": 1.23, "work_function_eV": [3.67, 4.98], "mean_tensile_surface_stress_averaged_over_directions_N_per_m": -0.6, "outer_atoms_move_out_from_slab_middle_A": [{"Pr": -0.25}, {"Bi": 0.29}]}, "structure": {"cell": {"a": 4.046, "c": 14.095}, "sites": [["Pr", "4e", 0, 0, 0.3353], ["Bi", "2a", 0, 0, 0], ["O", "4d", 0, 0.5, 0.25]], "relaxed_in": "r²SCAN", "starting_structure": "a calculated one from the Materials Project", "slab": {"atoms": 20, "thickness_A": 14.1, "surface_cell": {"a": 4.05, "b": 8.09, "gamma": 90.0}}}, "ground_state": {"method": "r²SCAN", "program": "our DFT code", "energy_above_hull_meV_per_atom": 0, "magnetic_order_without_4f_moments": "none"}, "notes_on_the_results": {"notes": ["Relaxing forms new Bi–Bi bonds of 3.05 Å, and doubles the face's cell.", "The final run, on a finer mesh than the relaxation's, leaves forces of up to 0.14 eV/Å, so the moves are rough.", "Another cut of this face gives 1.0 J/m²."]}, "run_times": {"this_property": ["The learned potential PET-OMat, first guess at the structure, which DFT may not use (5 atoms): 12 s on 4 vCPUs (AMD EPYC).", "The learned potential PET-OMat, screening and relaxations of candidate slabs, 3 runs (at most 112 atoms): from 28 s (1 face) to 2.6 min (12 faces) on 16 vCPUs (Intel Xeon), summing to 3.6 min.", "Our DFT code, r²SCAN relaxation in a fixed cell (25 atoms, 36 k-points, cell with vacuum, 9 steps): 2.2 min on 4 vCPUs (AMD EPYC 9R45).", "Our DFT code, r²SCAN relaxation in a fixed cell, 3 runs (cell with vacuum): from 33 s (20 atoms, 45 k-points, 6 steps) to 75 s (40 atoms, 25 k-points, 5 steps) on 16 vCPUs (Intel Xeon), summing to 2.9 min.", "Our DFT code, r²SCAN single point, 4 runs (cell with vacuum): from 34 s (20 atoms, 98 k-points) to 3.1 min (40 atoms, 56 k-points) on 16 vCPUs, summing to 5.4 min.", "Our DFT code, r²SCAN single point, 2 runs: 40 s (5 atoms, 1,848 k-points) and 2.1 min (10 atoms, 980 k-points) on 4 vCPUs.", "Our DFT code, r²SCAN single point (10 atoms, 952 k-points): 4 s on one H100 GPU.", "Together these used 3.5 vCPU-hours and 4 s of an H100.", "These runs were for 4 cuts of its faces together."]}}